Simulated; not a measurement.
{"formula": "BaCoNiAs2", "space_group": "I-4m2", "property": "relaxed structure and formation energy", "method": {"name": "r²SCAN", "program": "dft", "known_error": "On magnetic metals in our tests, it missed measured formation enthalpies by 0.08 eV per atom and volumes by 2% on average. Its competing phases and elements may have used any of our builds. Put on one zero, their energies agreed within 0.13 meV per atom in nine of ten, but about one magnetic run in fifty ended in another state."}, "notes": ["A learned potential took the relaxation's first steps, and DFT finished it. No distortion of lower symmetry was looked for, except any that an order of spins or orbitals brings, so the crystal may be unstable against one.", "The hull is built from a list of measured and predicted phases of these elements, in the same method. Most of those were relaxed by a learned potential and then loosely by DFT, which in a few left the potential's cell as it was.", "In our tests the cohesive energies of 22 transition metals missed by 0.4 eV per atom on average, and a compound carries its elements' errors in proportion.", "The states at the Fermi level are averaged over about 0.1 eV.", "Our list of phases has no other structure of this formula, so none was compared.", "r²SCAN puts the magnetic metals Cr, Fe and Co too low in energy beside many of their compounds, so one that has been made can seem unstable, most of all where that element is among its competing phases. In our tests, the formation energies of CoSb, Co₂P, Zr₂Co, HfCo₂, FeGe, FeSi and Cr₃Si lay about 0.1 to 0.2 eV per atom above measured ones, but those of Pt's alloys with Cr or Fe (CrPt₃, FePt, FePt₃ and Fe₃Pt) lay about as far below.", "r²SCAN can give a metal moments that are too large, or that the real one lacks, and can choose the wrong order."], "structure": {"cell": {"a": 3.979, "c": 12.597}, "sites": [["Ba", "2a", 0, 0, 0], ["Co", "2c", 0, 0.5, 0.25], ["Ni", "2d", 0, 0.5, 0.75], ["As", "4e", 0, 0, 0.3488]], "relaxed_in": "r²SCAN", "before_relaxation": {"source": "a calculated one from the Open Quantum Materials Database", "space_group": "I-4m2", "cell": {"a": 4.085, "c": 12.074}, "sites": [["Ba", "2a", 0, 0, 0], ["Co", "2c", 0, 0.5, 0.25], ["Ni", "2d", 0, 0.5, 0.75], ["As", "4e", 0, 0, 0.3459]]}}, "values": {"formation_energy_eV_per_atom": -0.7, "energy_above_hull_meV_per_atom": 0, "cohesive_energy_eV_per_atom": 4.13, "band_gap_eV": 0.0, "states_at_fermi_level_per_eV_per_atom": 0.64, "unenhanced_sommerfeld_coefficient_mJ_per_K2_per_mol_of_atoms": 1.51, "density_g_per_cm3": 6.74, "volume_Å3_per_atom": 19.94, "magnetic_order": "antiferromagnetic", "kind_of_order_is_decided_in_this_method": true, "net_moment_μB_per_formula_unit": 0.0, "dimensions_of_bonding": 3, "is_polar": false, "nearest_neighbours_Å": {"Co–As": 2.35, "Ni–As": 2.35, "Ba–As": 3.4}, "neighbours": {"Ba": "8 As at 3.40 Å [BaAs₈ cube]", "Co": "4 As at 2.35 Å and 4 Ni at 2.81 Å [CoAs₄ tetrahedron, angles 106 to 116°]", "Ni": "4 As at 2.35 Å and 4 Co at 2.81 Å [NiAs₄ tetrahedron, angles 106 to 116°]", "As": "2 Co at 2.35 Å, 2 Ni at 2.35 Å and 4 Ba at 3.40 Å"}, "shortest_distances_of_other_pairs_Å": {"Ba–Co": 3.72, "Ba–Ni": 3.72, "Ba–Ba": 3.98, "Co–Co": 3.98, "Ni–Ni": 3.98}, "lowest_mixture_of_other_formulas": [{"formula": "BaCo2As2", "space_group": "I4/mmm", "share_of_atoms": 0.5, "formation_energy_eV_per_atom": -0.632, "structure_is_from": "the Materials Project"}, {"formula": "BaNi2As2", "space_group": "I4/mmm", "share_of_atoms": 0.5, "formation_energy_eV_per_atom": -0.748, "structure_is_from": "the Materials Project"}], "energy_above_that_mixture_meV_per_atom": -10}, "notes_on_the_results": {"notes": ["Through its 8 As, Ba shares faces with 4 Ba, edges with 4 Ba, 4 Co and 4 Ni, and corners with 8 Co and 8 Ni. Through its 4 As, Co shares edges with 4 Ba and 4 Ni, and corners with 8 Ba and 4 Co (Co–As–Co 116°). Through its 4 As, Ni shares edges with 4 Ba and 4 Co, and corners with 8 Ba and 4 Ni (Ni–As–Ni 116°).", "The formation energy is relative to bcc Ba, ferromagnetic fcc Co (lower in r²SCAN than its usual form), ferromagnetic fcc Ni and black As (not its usual form).", "The relaxed crystal is itself among the listed phases, one from OQMD."]}, "run_times": {"relaxation_and_ground_state": ["The learned potential PET-OMat, first guess at the structure, which DFT may not use (5 atoms): 10 s on 4 vCPUs (AMD EPYC).", "r²SCAN single point, 8 runs: from 10 s (5 atoms, 100 k-points, spin-polarised) to 45 s (10 atoms, 256 k-points, spin-polarised, light settings) on 4 vCPUs (AMD EPYC), summing to 3.3 min.", "r²SCAN single point, 2 runs (10 atoms, spin-polarised): 23 s (288 k-points, light settings) and 78 s (512 k-points) on 16 vCPUs (AMD EPYC).", "r²SCAN relaxation (5 atoms, 400 k-points, spin-polarised, 5 steps): 29 s on 4 vCPUs (AMD EPYC).", "r²SCAN relaxation (10 atoms, 200 k-points, spin-polarised, 5 steps): 22 s on 16 vCPUs (AMD EPYC).", "r²SCAN single point with band energies (10 atoms, 512 k-points, bands at 207 k-points, spin-polarised): 1.8 min on 16 vCPUs (AMD EPYC).", "Together these used 78 vCPU-minutes."]}}